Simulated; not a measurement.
{"formula": "CsHgScF6", "space_group": "P312", "property": "effective masses", "method": {"name": "r²SCAN without spin–orbit coupling or phonons, as the bare bands' conductivity masses, averaged over each edge's carriers at 300 K", "program": "The DFT code and BoltzTraP2 26.3.1", "known_error": "We have no test on bands as narrow as its holes', whose masses depend strongly on the functional, and whose real carriers often hop as small polarons, while in our tests the electrons' masses of 12 semiconductors were 8% off HSE06's."}, "notes": ["A carrier's mass is the harmonic mean over directions.", "The distance to the next band is the least at one k-point, among the states within 0.1 eV of the edge.", "Spin–orbit coupling on its heavy atoms can change the masses markedly.", "Coordinates of k are in the reciprocal axes of the conventional cell.", "The remaining notes are on the crystal's structure and ground state.", "The gap of a halide in r²SCAN is typically 25 to 35% too narrow, by our tests.", "With spin–orbit coupling a gap in r²SCAN is usually too narrow, so it needn't be nearer the real one than the gap without."], "caution": "Some of these results are doubtful; see the notes after them.", "structure": {"cell": {"a": 5.933, "c": 6.211}, "sites": [["Cs", "1a", 0, 0, 0], ["Hg", "1d", "1/3", "2/3", 0.5], ["Sc", "1f", "2/3", "1/3", 0.5], ["F", "6l", 0.4049, 0.035, 0.3155]], "relaxed_in": "r²SCAN", "starting_structure": "a calculated one from the Alexandria database"}, "values": {"electron_mass_mₑ": 1.0, "electron_masses_by_direction_mₑ": {"in the ab plane": 0.87, "along c": 1.5}, "electron_density_of_states_mass_mₑ": 1.0, "effective_density_of_conduction_states_at_300_K_per_cm3": 2.5e+19, "conduction_bottom_at": "Γ", "distance_to_the_next_conduction_band_eV": 2.8, "hole_mass_mₑ": 13, "hole_masses_by_direction_mₑ": {"in the ab plane": 9.6, "along c": 42}, "hole_density_of_states_mass_mₑ": 15, "effective_density_of_valence_states_at_300_K_per_cm3": 1.5e+21, "valence_top_at": "Γ", "distance_to_the_next_valence_band_eV": 0.0}, "ground_state": {"method": "r²SCAN", "program": "dft", "energy_above_hull_meV_per_atom": 47, "magnetic_order": "none"}, "notes_on_the_results": {"notes": ["Two bands meet at the valence top, to within 5 meV.", "With spin–orbit coupling the valence top is at a point near k = (0, 0, 0.17), so the holes' masses may differ from these."]}, "run_times": {"this_property": ["r²SCAN single point with band energies, 4 runs (9 atoms, 4×4×4 k-mesh): from 6 s (bands at 29 k-points) to 9 s (bands at 63 k-points) on 4 vCPUs, summing to 30 s.", "r²SCAN single point with band energies, 2 runs (9 atoms, 4×4×4 k-mesh, bands at 320 k-points): 14 to 19 s each on 16 vCPUs (Intel Xeon).", "BoltzTraP2, band interpolation and Boltzmann transport (9 atoms, 3 bands, 116 irreducible k-points): 4 s on 4 vCPUs (AMD EPYC).", "Together these used 11 vCPU-minutes."]}}